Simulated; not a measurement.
{"formula": "C4H6N8O4", "space_group": "Fdd2", "property": "spin–orbit splittings at the band edges", "method": {"name": "r²SCAN with spin–orbit coupling", "program": "dft", "known_error": "In our tests on 11 semiconductors with no atom heavier than tellurium, r²SCAN's split-off energies were typically 5% under the measured ones (in Carrier and Wei, arXiv:cond-mat/0403409), while its gaps are usually too narrow, and its spin splittings have had only one test against measurement (Sakano et al., arXiv:1205.3005)."}, "notes": ["The bands, and so the gap, were made self-consistent with spin–orbit coupling, with no atom moved.", "Coordinates of k are in the reciprocal axes of the conventional cell.", "The remaining notes are on the crystal's structure and ground state.", "In a crystal of molecules, the gap in r²SCAN+rVV10 was typically 35 to 45% narrower than by G₀W₀ in our tests."], "structure": {"cell": {"a": 14.369, "b": 27.378, "c": 4.009}, "sites": [["C", "16b", 0.0228, 0.0258, 0], ["C", "16b", 0.116, 0.4708, 0.7828], ["H", "16b", 0.0435, 0.4064, 0.6587], ["H", "16b", 0.0431, 0.0404, 0.7586], ["H", "16b", 0.0945, 0.2935, 0.493], ["O", "16b", 0.0136, 0.344, 0.5225], ["O", "16b", 0.0968, 0.1286, 0.7028], ["N", "16b", 0.0479, 0.4436, 0.6515], ["N", "16b", 0.0501, 0.1629, 0.8133], ["N", "16b", 0.0612, 0.2096, 0.7269], ["N", "16b", 0.1033, 0.0183, 0.2123]], "relaxed_in": "r²SCAN+rVV10", "starting_structure": "a measured one from the Crystallography Open Database"}, "values": {"r²SCAN_gap_without_the_coupling_eV": 3.46, "r²SCAN_gap_with_the_coupling_eV": 3.46, "valence_top_at": "near k = (0.5, 0.33, 0.5)", "conduction_bottom_at": "near k = (1, 1, 0.33)", "valence_spin_splitting_meV": 0, "valence_spin_splitting_coefficient_α_eV_Å": "under 0.05", "conduction_spin_splitting_meV": 0}, "ground_state": {"method": "r²SCAN+rVV10", "program": "dft", "energy_above_hull_meV_per_atom": 432, "magnetic_order": "none"}, "notes_on_the_results": {"notes": ["Without the coupling, neither edge is a threefold level that lies clear of the other bands, so no split-off energy is given.", "Spins at the valence edge: the band's two branches lie within 1 meV of each other. Near the zone-boundary point k = (0.5, 0.5, 0.5) they have no splitting that is linear in k, or one with a coefficient under 0.05 eV Å.", "Spins at the conduction edge: the band's two branches lie within 1 meV of each other. The edge is a valley away from the k-points at which time reversal makes them meet, so it has no linear coefficient.", "The remaining notes are on the crystal's structure and ground state.", "Its volume ends 5% smaller than in the measured structure from which it began. The calculation leaves out thermal and zero-point expansion."]}, "run_times": {"this_property": ["r²SCAN single point (44 atoms, 36 k-points): 21 s on 4 vCPUs (AMD EPYC).", "r²SCAN single point (44 atoms, 135 k-points): 16 s on 16 vCPUs (AMD EPYC).", "r²SCAN single point with band energies, 3 runs (44 atoms, 36 k-points): from 13 s (bands at 19 k-points) to 15 s (bands at 15 k-points) on 16 vCPUs (AMD EPYC), summing to 43 s.", "r²SCAN+SOC single point with band energies (44 atoms, 36 k-points, with a search for the band edges over many further k-points): 61 s on 16 vCPUs (AMD EPYC).", "Together these used 33 vCPU-minutes."]}}